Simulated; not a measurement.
{"property": "adsorption energy", "adsorbate": "CF2", "adsorbate_name": "difluorocarbene", "adsorbate_formula": "CF2", "surface": "bare monoclinic HfO₂(-111)", "series": ["Adsorption of CFx on bare monoclinic HfO₂(-111), changing the number of F", "Adsorption of CF2 on bare oxides, changing the oxide", "Adsorption of CF2 on bare HfO₂, changing its form and face", "Adsorption of CF2 on monoclinic HfO₂(-111), changing how the surface is ended"], "definition": "The energy of the slab with one adsorbate, less those of the relaxed clean slab and the free adsorbate, so that a negative one means binding. It has no zero-point, thermal or spin–orbit term.", "method": "Plane-wave PAW DFT, with a dipole correction and Gaussian smearing of 0.01 eV, extrapolated to none. r²SCAN+rVV10 relaxed the slabs at a cutoff of 570 eV with the Γ point. rev-vdW-DF2, RPBE-D3, HSE06-D3 and ωB97M-V are self-consistent single points on those structures, at 510 eV (570 for ωB97M-V). D3 is the dftd3 library's, with zero damping for RPBE and Becke–Johnson damping for HSE06. The free adsorbate is in a box, at Γ. The DFT code's cutoffs are the middle of a smooth edge, and its single points have its search for lower electronic states. The slab's runs have no spin, and that with the adsorbate was tested for a magnetic state.", "slab": "The slab was cut from the bulk crystal, with 3 trilayers, of which the lowest is held. Its back is bare and relaxed. Its cell has 72 O and 36 Hf, and one adsorbate on one side, which is 0.76 per nm².", "search": "The learned potential PET-MAD with D3 proposed poses from 80 starts and 24 further moves, and a second search proposed other sites for a product. DFT took a few steps in 14 trials, and went on to relax 5. The search was for the whole molecule, and didn't look for its reactions, whose products may lie much lower. Starts were put in contact, so a barrier may lie between the gas and a structure here.", "known_errors": "Against 25 measured energies of small molecules on bare MgO, TiO₂ and ZnO, r²SCAN+rVV10 passed our check. It missed them by 0.12 eV on average (20% of their mean), always binding too strongly, and changes between like cases by 0.08 eV (23%). The other methods' errors in the energies were 9% in rev-vdW-DF2, 17% in RPBE-D3, 24% in HSE06-D3 and 19% in ωB97M-V. None of those adsorbates had F, so this case counts as unchecked. In 76 adsorptions of molecules on silicon and, less often, its oxide and nitride, mostly weak ones, the mean differences from our values corrected to CCSD(T) were 8% (0.05 eV) for r²SCAN+rVV10, 10% for rev-vdW-DF2, 12% for ωB97M-V, 15% for RPBE-D3 and 17% for HSE06-D3. In 70 random cases, two searches that were at least as thorough as this one differed by over 0.05 eV in five (by up to 1.2 eV, or about 50%), and in a sixth only one of them found a minimum with the molecule whole. So a lower structure is missed in a few per cent or more. In 25 cases, 1.3 to 2 times the area moved the energy by 0.02 eV on average (1%), and 0.19 at most. In 27 cases on nine crystalline faces, a slab half as thick again moved it by 0.01 eV on average (1%) and 0.08 at most, but on rutile TiO₂(110) the thickness moved it by up to 0.3 eV (12%).", "adsorption_energy_eV": {"r²SCAN+rVV10": -1.99, "rev-vdW-DF2": -1.75, "RPBE-D3": -1.48, "HSE06-D3": -2.03, "ωB97M-V": -1.8}, "agreement": "The 5 functionals agree on the sign. They span 0.55 eV, or 28% of r²SCAN+rVV10's value.", "lower_product_from_another_start": {"about": "So in r²SCAN+rVV10 the whole adsorbate is at best metastable. The barrier to this wasn't calculated and may be high, and other products may lie lower.", "binding": "It is split into CF (bonded to the surface's Hf and O) and F (bonded to the surface's Hf). Within the adsorbate 1 C–F bond opened. Within the slab 1 Hf–O bond opened.", "energy_from_the_same_zero_eV": {"r²SCAN+rVV10": -3.41, "rev-vdW-DF2": -3.1, "RPBE-D3": -2.87, "HSE06-D3": -3.34, "ωB97M-V": -3.25}}, "in_r²SCAN+rVV10": {"geometry": {"about": "A bond here is a distance within 0.4 Å of the sum of two covalent radii, or 0.3 Å with H.", "binding": "Its C is bonded to 1 Hf and 1 O of the surface.", "bonds_to_the_surface": {"adsorbate C (which had bonds to 2 F) to surface Hf (which had bonds to 6 O)": {"ang": [2.23], "bond_index_ICOBI": [0.67]}, "adsorbate C (which had bonds to 2 F) to surface O (which had bonds to 2 Hf)": {"ang": [1.39], "bond_index_ICOBI": [0.96]}}, "height_of_its_lowest_C_over_the_outermost_O_ang": 1.03, "its_most_changed_bonds_free_and_adsorbed_ang": {"C–F": [[1.305, 1.374], [1.305, 1.372]]}, "angles_free_and_adsorbed_deg": {"at its bonded C": [[104.5], [104.9]]}, "largest_move_in_the_slab_but_for_H_ang": {"O": 0.23}, "shortest_distance_to_its_periodic_images_ang": 10.76}, "parts_of_the_energy_eV": {"straining_the_slab": 0.88, "straining_the_adsorbate": 0.19, "joining_the_two_in_those_shapes": -3.06}, "rVV10's_term_within_the_whole_eV": -0.18, "bader_charges_e": {"net_on_the_adsorbate's_atoms": -0.02, "at_its_closest_bonds_before_and_after": {"surface Hf (which had bonds to 6 O)": [2.69, 2.6], "adsorbate C (which had bonds to 2 F)": [1.37, 1.35], "surface O (which had bonds to 2 Hf)": [-1.25, -1.26]}}, "dipole_of_the_free_adsorbate_debye": 0.68, "shift_of_the_vacuum_level_on_adsorption_eV": 0.65, "vibrations": {"about": "Harmonic and unscaled. The slab is fixed but for atoms bonded to the adsorbate (unless 6.5 or more times as heavy as their partner), so some modes are partly the slab's. The zero-point change is with all of it fixed. The adsorbed list has only modes with over 12% of their kinetic energy on the adsorbate. Modes against the surface are rough, and those under 100 cm⁻¹ aren't listed.", "free_per_cm": [1214, 1086, 669], "adsorbed_per_cm": [1115, 982, 966, 748, 560, 507, 296, 268, 221, 138, 123], "change_of_zero_point_energy_on_adsorption_eV": 0.1}, "structure": {"about": "In Å, from the slab's nearest atom, with z along the outward normal.", "cell_ang": [[11.87, 0.0, 0.0], [-4.945, 11.033, 0.0], [0.0, 0.0, 26.0]], "adsorbate": ["C -0.93 0.32 0.98", "F -1.20 -0.81 1.71", "F -0.33 1.18 1.87"], "nearest_atoms_of_the_slab": ["O 0.00 0.00 0.00", "Hf -1.82 0.92 -0.97", "O -2.93 -1.05 -0.70", "O -0.47 2.51 -1.07", "Hf 0.92 -0.90 -1.59", "O -0.31 -2.50 -1.16", "O -2.90 2.77 -0.55", "O -0.79 0.00 -2.52", "Hf -2.35 -3.06 -1.23", "O 2.74 -0.95 -0.56"]}}, "orbital_levels_from_the_vacuum_eV": {"about": "A thin slab's edges differ from a thick crystal's, and may be those of either face. An empty level within 1.2 eV of the vacuum is left out.", "r²SCAN+rVV10": {"clean_slab_over_the_whole_zone": {"highest_filled": -6.84, "lowest_empty": -2.36}, "free_adsorbate": {"highest_filled": -7.59, "lowest_empty": -3.33}, "clean_slab_on_the_mesh": {"highest_filled": -6.86, "lowest_empty": -2.3}, "with_the_adsorbate_on_the_mesh": {"highest_filled": -6.15, "lowest_empty": -2.95, "shares_of_those_on_the_adsorbate": [0.61, 0.0]}}, "HSE06": {"clean_slab_over_the_whole_zone": {"highest_filled": -7.52, "lowest_empty": -1.91}, "free_adsorbate": {"highest_filled": -8.5, "lowest_empty": -2.8}, "with_the_adsorbate_on_the_mesh": {"highest_filled": -6.79, "lowest_empty": -2.54, "shares_of_those_on_the_adsorbate": [0.61, 0.0]}}}, "runs_below": "They are those on the slab with its adsorbate, and any that ran out of memory. The references' had like inputs, and are left out with their warnings. The first steps were stopped after six on purpose, which the DFT code can call a failure.", "run_times": ["search for poses with the learned potential PET-MAD-S 1.6.0 and D3 (111 atoms): 892 s on 16 vCPUs (AMD EPYC).", "r²SCAN+rVV10 first steps from several poses in the DFT code, 4 runs (111 atoms): 380 to 543 s each on 8 vCPUs (AMD EPYC).", "r²SCAN+rVV10 relaxation, 5 runs (111 atoms): 56 to 348 s each on 8 vCPUs (AMD EPYC, Intel Xeon).", "relaxations with a learned potential, and not DFT (111 atoms): 34 s on one shared H100.", "r²SCAN+rVV10 forces at displaced structures, for vibrations, in the DFT code (111 atoms): 1,015 s on 8 vCPUs (AMD EPYC).", "r²SCAN+rVV10 single point, 2 runs (111 atoms): 290 to 425 s each on 8 vCPUs (AMD EPYC).", "rev-vdW-DF2 and RPBE single points, 2 runs (111 atoms): 56 to 69 s each on 8 vCPUs (AMD EPYC).", "HSE06 single point, 2 runs (111 atoms): 18 to 22 s each on one H200.", "ωB97M-V single point, 2 runs (111 atoms): 30 to 36 s each on one H200."]}